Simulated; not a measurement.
{"formula": "CoIn4", "space_group": "Im-3m", "property": "Bader charges", "method": {"name": "r²SCAN, with Bader's analysis of the density", "program": "our DFT code", "known_error": "In our tests on over 100 crystals, our DFT code's and VASP's mean charges of an element differed by 0.01 e in the median, and by about 0.3 e at most, in perchlorates, where our DFT code's match a calculation with all the electrons."}, "notes": ["A Bader charge is not an oxidation state: in a salt it's usually smaller, and in an alloy it also counts how the atoms share the space.", "Our own script averages the atoms' charges, and gives any maximum of the density on a bond between two like atoms of a non-metal or metalloid to those atoms.", "Electrons between the atoms, as in an electride, count as an atom's unless the density has a maximum there.", "The remaining notes are on the crystal's structure and ground state.", "r²SCAN puts the magnetic metals Cr, Fe and Co too low in energy beside many of their compounds, so one that has been made can seem unstable, most of all where that element is among its competing phases.", "r²SCAN can give a metal moments that are too large, or that the real one lacks, and can choose the wrong order."], "structure": {"cell": {"a": 6.123}, "sites": [["Co", "2a", 0, 0, 0], ["In", "8c", 0.25, 0.25, 0.25]], "relaxed_in": "r²SCAN", "starting_structure": "a calculated one from the Alexandria database"}, "values": {"mean_charges_e": {"Co": -0.29, "In": 0.07}, "mean_basin_volumes_Å3": {"Co": 14.7, "In": 25.0}}, "ground_state": {"method": "r²SCAN", "program": "our DFT code", "energy_above_hull_meV_per_atom": 16, "magnetic_order": "ferromagnetic"}, "run_times": {"this_property": ["Our DFT code, r²SCAN single point with Bader charges (5 atoms, 10×10×10 k-mesh, spin-polarised): 21 s on 4 vCPUs (AMD EPYC)."]}}